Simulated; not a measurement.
{"formula": "Nb2VW8", "space_group": "C2/m", "property": "optical response and colour of a metal", "method": {"name": "r²SCAN", "program": "dft", "known_error": "In our tests on 21 metals, its reflectance near 633 nm missed the measured one by 4 percentage points in the median, but by 19 to 28 in copper, TiN and AuAl₂, and in an earlier test by 38 in VN."}, "notes": ["The spectrum is that of independent particles, without local fields or spin–orbit coupling. The free electrons' damping isn't calculated, but taken as 0.1 eV. The transitions between bands are smeared by 0.1 eV, and their lifetimes, which would smooth peaks and dips, are left out.", "A reflectance is a flat surface's at normal incidence, and the colour is that of its mirror reflection in daylight. They and ε are means over polarisations. The film is free-standing and has that mean ε, and the sunlight is AM1.5G. The sphere is far smaller than the wavelength, and a value for a range is a mean over photon energy.", "The lowest plasmon is taken as the first energy at which ε₁ rises through zero with an ε₂ under 2, or under 5 if that zero is sharp. The strongest peak of energy loss can lie far higher. Over 8 eV ε₁ often grazes zero, so the plasmon can be many eV wide, and another zero could have counted. Its energy hasn't been tested against measurement."], "structure": {"cell": {"a": 16.176, "b": 3.17, "c": 7.102, "beta": 105.3}, "sites": [["Nb", "4i", 0.2729, 0, 0.3609], ["V", "2a", 0, 0, 0], ["W", "4i", 0.0886, 0, 0.4504], ["W", "4i", 0.18, 0, 0.9103], ["W", "4i", 0.3675, 0, 0.8245], ["W", "4i", 0.4557, 0, 0.2715]], "relaxed_in": "r²SCAN", "starting_structure": "a calculated one from the Alexandria database"}, "values": {"unscreened_plasma_energy_of_free_electrons_eV": 6.46, "least_unscreened_plasma_energy_over_polarisations_eV": 6.14, "polarisation_of_plasmon_and_onset": "in the direction in which the crystal conducts best", "lowest_plasmon_eV": 15.4, "interband_onset_eV": null, "reflectance_percent": {"450 nm": 54, "550 nm": 56, "633 nm": 59, "650 nm": 59}, "permittivity_at_633_nm": {"ε1": -2.3, "ε2": 24}, "interband_ε2": {"0.5 eV": 50, "0.75 eV": 36, "1 eV": 35, "1.25 eV": 34, "1.5 eV": 31, "2 eV": 24, "3 eV": 21, "5 eV": 23}, "plasmonic_quality_−ε1/ε2_at_633_nm": 0.09, "colour_CIELAB": {"L*": 80, "a*": 2, "b*": 2, "C*": 3}, "sunlight_absorbed_by_an_opaque_piece_percent": 36, "daylight_through_a_10_nm_film_percent": 19, "width_of_hyperbolic_range_eV": 0.0, "absorption_of_a_small_sphere_in_water_um2_per_um3": {"400 to 700 nm": 11, "700 to 1350 nm": 4.2}, "mean_interband_ε2_from_800_to_2500_nm": 36}, "ground_state": {"method": "r²SCAN", "program": "dft", "energy_above_hull_meV_per_atom": 17, "magnetic_order": "none"}, "notes_on_the_results": {"notes": ["The free electrons' plasma energy is 6.46 eV (6.8 along b, 6.4 at 30° from c and 6.1 at 45° from a). The plasmon is given for light polarised in the direction in which the crystal conducts best. That polarisation's ε₁ first rises through zero at 2.26 eV, but with an ε₂ of 23 that is too damped to count as a plasmon. The lowest zero that is sharp, or has little loss, is the plasmon at 15.40 eV.", "Up to 8 eV, the mean ε₂ of the transitions between bands has a local peak of 24 at 5.2 eV. For light polarised in the direction in which the crystal conducts best, the ε₂ of the transitions between bands is already over 1 at 0.3 eV, the lowest energy that is looked at, so no onset is given. A clear window, in which it stays under 1 just above the plasmon, is looked for only where the plasmon lies under 5 eV.", "The absorption of a small sphere of it in water has no strong, clear peak between 0.5 and 5 eV. The sphere's plasmon needs ε₁ near −3.5 and a small ε₂.", "From 2.20 eV to 2.28 eV, ε₁ is negative for one polarisation and positive for another. But to count as hyperbolic it has to be larger in size than ε₂ in both, and no such range is 0.05 eV wide. Within that stretch it comes nearest at 2.24 eV, where ε is −0.35 + 23i at 37° from c and 0.31 + 22i at 22° from a."]}, "run_times": {"this_property": ["r²SCAN single point with independent-particle optics (11 atoms, 405 k-points, 185 bands, k·p interpolation between the k-points): 76 s on 16 vCPUs (AMD EPYC)."]}}